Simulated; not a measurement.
{"formula": "GaRh5S8", "space_group": "F-43m", "property": "magnetic ground state among collinear orders", "method": {"name": "r²SCAN", "program": "dft", "known_error": "On metals with no moment on V to Ni or in an f shell in our tests, it told rightly whether a magnet has a net moment or is an antiferromagnet in 4 of 7, gave moments to 7 of 18 that have no magnetic order, and made weak magnets' moments several times too large. Its competing phases and elements may have used any of our builds. Put on one zero, their energies agreed within 0.13 meV per atom in nine of ten, but about one magnetic run in fifty ended in another state."}, "notes": ["The moments are spins alone, and a site's is that within a sphere whose radius is about 0.4 of its atom's shortest bond.", "A label such as Rh1 counts that element's sites, in the structure's order.", "r²SCAN can give a metal moments that are too large, or that the real one lacks, and can choose the wrong order."], "caution": "Some of these results are doubtful; see the notes after them.", "structure": {"cell": {"a": 9.908}, "sites": [["Ga", "4a", 0, 0, 0], ["Rh", "4c", 0.25, 0.25, 0.25], ["Rh", "16e", 0.6225, 0.6225, 0.6225], ["S", "16e", 0.3854, 0.3854, 0.3854], ["S", "16e", 0.8644, 0.8644, 0.8644]], "relaxed_in": "r²SCAN", "starting_structure": "a calculated one from the Alexandria database"}, "values": {"magnetic_order": "ferromagnetic", "kind_of_order_is_decided_in_this_method": true, "net_moment_μB_per_formula_unit": 2.0, "magnetisation_T": 0.096, "site_moments_μB": {"Rh1": 0.84, "Rh2": 0.09, "S1": 0.05, "S2": 0.04}, "spin_polarisation_at_fermi_level_percent": -99, "whole_band_gap_of_the_insulating_spin_eV": 0.8, "list_of_orders": [{"order": "parallel spins", "energy_meV_per_magnetic_atom": 0}, {"order": "spins opposed in all of the Rh1–Rh1 pairs at 6.99 Å", "energy_meV_per_magnetic_atom": 13.1}, {"order": "spins opposed in half of the Rh1–Rh1 pairs at 6.99 Å", "energy_meV_per_magnetic_atom": 17.7}]}, "ground_state": {"method": "r²SCAN", "program": "dft", "energy_above_hull_meV_per_atom": 51}, "notes_on_the_results": {"notes": ["By their coarse meshes of k-points, the list's energies can be several meV off.", "The polarisation is averaged over about 0.1 eV, and is negative since it favours the minority spin.", "This is the lowest state found from 12 collinear starts. The list's distances and energies, per magnetic atom, are from rougher runs with fewer k-points, on one structure close to the final one. With the two compared states relaxed and with the full k-points, the best other state (spins opposed in 1/4 of the pairs at 6.99 Å) lies 7.2 meV per magnetic atom higher. The atoms that count as magnetic here are 1/5 of the Rh.", "Parallel spins gain 7.7 meV per magnetic atom on leaving the crystal's symmetry, under which the electrons share a degenerate level's orbitals equally. That comes from filling some of those orbitals rather than others, together with the distortion, and mostly from the filling if the atoms hardly move.", "A distortion to a lower symmetry strains the crystal by up to 1.2% and shifts atoms by up to 0.04 Å, which is averaged out in the structure that is given.", "It is a half-metal, with its gap in the majority spin.", "The ground state leaves out spin–orbit coupling, which is strong on Rh, and can change or remove the moments, and with them the order and any gap."]}}